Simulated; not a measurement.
{"formula": "Ni4AlSi", "space_group": "C2/m", "property": "Bader charges", "method": {"name": "r²SCAN, with Bader's analysis of the density", "program": "our DFT code", "known_error": "In our tests on over 100 crystals, our DFT code's and VASP's mean charges of an element differed by 0.01 e in the median, and by about 0.3 e at most, in perchlorates, where our DFT code's match a calculation with all the electrons."}, "notes": ["Sites are numbered by element in the order of the structure's list, and are given only where an element's atoms differ by 0.05 e or more.", "A Bader charge is not an oxidation state: in a salt it's usually smaller, and in an alloy it also counts how the atoms share the space.", "Our own script averages the atoms' charges, and gives any maximum of the density on a bond between two like atoms of a non-metal or metalloid to those atoms.", "Electrons between the atoms, as in an electride, count as an atom's unless the density has a maximum there."], "caution": "The crystal's structure or ground state is in some doubt; see the notes after the results.", "values": {"mean_charges_e": {"Ni": -0.65, "Al": 2.01, "Si": 0.58}, "charges_of_unlike_sites_e": {"Ni1": -0.58, "Ni2": -0.72}, "mean_basin_volumes_Å3": {"Ni": 12.6, "Al": 5.2, "Si": 10.0}}, "structure": {"cell": {"a": 8.891, "b": 2.715, "c": 5.751, "beta": 109.07}, "sites": [["Ni", "4i", 0.336, 0, 0.1847], ["Ni", "4i", 0.3482, 0, 0.6573], ["Al", "2a", 0, 0, 0], ["Si", "2c", 0, 0, 0.5]], "relaxed_in": "r²SCAN", "starting_structure": "a calculated one from the Alexandria database"}, "ground_state": {"method": "r²SCAN", "program": "our DFT code", "energy_above_hull_meV_per_atom": 89, "magnetic_order": "none"}, "notes_on_the_results": {"notes": ["The remaining notes are on the crystal's structure and ground state.", "The crystal lies 89 meV per atom above another structure of this formula, one built by analogy with a form of Ni₄AlGe, in space group Pmc2_1."]}, "run_times": {"this_property": ["Our DFT code, r²SCAN single point with Bader charges (6 atoms, 1,470 k-points): 30 s on 4 vCPUs (AMD EPYC)."]}}